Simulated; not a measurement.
{"formula": "Sc2Se", "space_group": "P-3m1", "property": "plasma frequency and Fermi velocity", "method": {"name": "r²SCAN", "program": "The DFT code and BoltzTraP2 26.3.1", "known_error": "In our tests on 28 metals, its plasma frequencies missed the measured ones by 13% in the median and were mostly too high, most of all in the magnets Fe and FeSn, at 1.7 and 2.6 times the measured."}, "notes": ["BoltzTraP2 interpolated the bands from 182 irreducible k-points. The sums over the Fermi surface are at 300 K, without spin–orbit coupling. The plasma frequency is Drude's, unscreened. All electrons are taken to have one mean free path λ, which isn't calculated. Correlations that make electrons heavier are left out.", "These are the figures of the magnetic order that is given, and can change much with that order.", "The remaining notes are on the crystal's structure and ground state.", "r²SCAN can give a metal moments that are too large, or that the real one lacks, and can choose the wrong order."], "caution": "The crystal's structure or ground state is in some doubt; see the notes after the results.", "structure": {"cell": {"a": 3.615, "c": 6.012}, "sites": [["Sc", "2d", "1/3", "2/3", 0.2882], ["Se", "1a", 0, 0, 0]], "relaxed_in": "r²SCAN", "starting_structure": "a calculated one from the Alexandria database"}, "values": {"plasma_frequency_eV": 1.62, "rms_fermi_velocity_1e5_m_per_s": 1.74, "resistivity_times_mean_free_path_1e-16_ohm_m2": 35.5, "lowest_plasma_frequency_eV": 1.5, "highest_plasma_frequency_eV": 1.67, "resistivity_times_mean_free_path_along_best_axis_1e-16_ohm_m2": 33.0, "resistivity_times_mean_free_path_along_worst_axis_1e-16_ohm_m2": 41.8}, "ground_state": {"method": "r²SCAN", "program": "dft", "energy_above_hull_meV_per_atom": 60, "magnetic_order": "antiferromagnetic"}, "notes_on_the_results": {"notes": ["The plasma frequency is 1.67 eV in the ab plane and 1.50 along c, with a root mean square of 1.62. On their own k-mesh, these sums have 0.75 states per eV and atom at the Fermi level.", "The resistivity times λ is 33.0 × 10⁻¹⁶ Ω m² in the ab plane and 41.8 along c, with a harmonic mean of 35.5.", "The remaining notes are on the crystal's structure and ground state.", "Another structure of this formula, one built by analogy with a form of Sc₂Te, in space group Pnma, lies 34 meV per atom below the crystal."]}, "run_times": {"this_property": ["r²SCAN single point with band energies, 3 runs (6 atoms, 1,800 k-points, spin-polarised): from 14 s (bands at 77 k-points) to 28 s (bands at 320 k-points) on 16 vCPUs (AMD EPYC), summing to 65 s.", "BoltzTraP2, band interpolation and Boltzmann transport, 2 runs (6 atoms, 8 bands): 6 s (182 irreducible k-points) and 7 s (77 irreducible k-points) on 4 vCPUs (AMD EPYC).", "Together these used 18 vCPU-minutes."]}}